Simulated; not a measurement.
{"formula": "Sr5CaAs4", "space_group": "Immm", "property": "orbital make-up of the electronic states", "method": {"name": "r²SCAN+rVV10, with Löwdin's projections of the states", "program": "our DFT code", "known_error": "In our tests on 61 crystals, our DFT code and VASP agreed within 0.05 eV on a centre and 1 point on a share nine times in ten, but another choice of orbitals often changes a share by 10 to 60% of itself, and typically moves a centre by 0.1 eV, or by 0.3 for an early metal's d and 0.7 for a metal's p."}, "notes": ["Our DFT code projects the states on free atoms' orbitals, made orthogonal by Löwdin's method, and our own script averages over energy, so counts and shares are approximate.", "A shell's centre is the mean energy of the middle 80% of its filled states, over all its element's atoms, and its marks are the means around their 10% and 90% points. Its count includes its share of the bonds, so a formally empty shell has one too.", "Energies are from the Fermi level, and states are counted down to −17 eV. A shell may have gaps between its marks, so its centre is a mean and needn't be a level. Weight in a distant band can pull a mark far out, and the centre too.", "Densities of states are of both spins, and are converged to about 5%, except beside narrow peaks and in dips. Those at the Fermi level are averaged over about 0.1 eV, so beside a steep edge they take in its tail.", "The rest of the states lies in shells that aren't named, such as most elements' outer s, or in no orbital, as between the atoms. Most metals' empty p shells aren't projected on, so their neighbours' counts and shares take in part of that weight.", "The empty d shells of Sr and Ca are projected on for the shares, and not for the counts.", "The d shells of Sr and Ca are wide enough to take in part of the neighbours' states, so their weight at the Fermi level can be too high."], "caution": "The crystal's structure or ground state is in some doubt; see the notes after the results.", "structure": {"cell": {"a": 4.536, "b": 8.452, "c": 18.217}, "sites": [["Sr", "2a", 0, 0, 0], ["Sr", "8l", 0, 0.2264, 0.3351], ["Ca", "2d", 0.5, 0, 0.5], ["As", "4h", 0, 0.2451, 0.5], ["As", "4j", 0.5, 0, 0.2851]], "relaxed_in": "r²SCAN+rVV10", "starting_structure": "a calculated one from the Alexandria database"}, "values": {"filled_shells": {"As 4s": {"electrons_per_atom": 1.8, "centre_eV": -9.86, "lower_mark_eV": -10.1, "upper_mark_eV": -9.6}, "As 4p": {"electrons_per_atom": 4.9, "centre_eV": -1.79, "lower_mark_eV": -2.7, "upper_mark_eV": -1.1}}, "states_at_the_fermi_level_per_eV_per_atom": 0.018, "mean_states_per_eV_per_atom_in_ranges_from_the_fermi_level": {"−1.5 to 0 eV": 0.5, "−0.3 to 0 eV": 0.059, "0 to 0.3 eV": 0.013, "0 to 1.5 eV": 0.36}, "shares_at_the_fermi_level_percent": {"As 4p": 78, "Sr 4d": 10, "As 4s": 2, "Ca 3d": 1, "the rest": 8}, "states_at_the_fermi_level_per_eV_per_atom_of_its_element": {"Sr 4d": 0.004, "Ca 3d": 0.002, "As 4s": 0.001, "As 4p": 0.036}}, "ground_state": {"method": "r²SCAN+rVV10", "program": "our DFT code", "energy_above_hull_meV_per_atom": 112, "magnetic_order": "none"}, "notes_on_the_results": {"notes": ["Within 1.5 eV of the Fermi level the density of states, per eV and atom and averaged over about 0.1 eV, is highest (1.61) at −1.30 eV. It stays above half of that from −2.03 to −1.12 eV, which reaches beyond those 1.5 eV. Within 1.5 eV of the Fermi level it is lowest (0.011) at +0.10 eV.", "The remaining notes are on the crystal's structure and ground state.", "The ground state's bands, in r²SCAN+rVV10, touch or overlap only slightly, and that functional can close a real gap."]}, "run_times": {"this_property": ["Our DFT code, r²SCAN+rVV10 single point with density of states, 2 runs (10 atoms, 8×8×8 k-mesh, 15×15×15 k-mesh for the density of states): 84 to 95 s each on 16 vCPUs (AMD EPYC).", "Of these, the runs added for the analysis of the shells (methods run: r²SCAN+rVV10) used 22 vCPU-minutes.", "Of these, the runs added for the analysis of the Fermi level (methods run: r²SCAN+rVV10) used 25 vCPU-minutes.", "A calculation may also rest on runs that weren't added for it."]}}